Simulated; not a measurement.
{"formula": "Y3Mg3RhCuAu", "space_group": "P-6", "property": "plasma frequency and Fermi velocity", "method": {"name": "r²SCAN", "program": "The DFT code and BoltzTraP2 26.3.1", "known_error": "In our tests on 28 metals, its plasma frequencies missed the measured ones by 13% in the median and were mostly too high, most of all in the magnets Fe and FeSn, at 1.7 and 2.6 times the measured."}, "notes": ["BoltzTraP2 interpolated the bands from 833 irreducible k-points. The sums over the Fermi surface are at 300 K, without spin–orbit coupling. The plasma frequency is Drude's, unscreened. All electrons are taken to have one mean free path λ, which isn't calculated. Correlations that make electrons heavier are left out."], "structure": {"cell": {"a": 7.541, "c": 3.931}, "sites": [["Y", "3j", 0.3159, 0.0721, 0], ["Mg", "3k", 0.0901, 0.6648, 0.5], ["Rh", "1b", 0, 0, 0.5], ["Cu", "1c", "1/3", "2/3", 0], ["Au", "1f", "2/3", "1/3", 0.5]], "relaxed_in": "r²SCAN", "starting_structure": "a calculated one from the Open Quantum Materials Database"}, "values": {"plasma_frequency_eV": 3.39, "rms_fermi_velocity_1e5_m_per_s": 3.36, "resistivity_times_mean_free_path_1e-16_ohm_m2": 16.4, "lowest_plasma_frequency_eV": 2.61, "highest_plasma_frequency_eV": 4.56, "resistivity_times_mean_free_path_along_best_axis_1e-16_ohm_m2": 9.13, "resistivity_times_mean_free_path_along_worst_axis_1e-16_ohm_m2": 27.1}, "ground_state": {"method": "r²SCAN", "program": "dft", "energy_above_hull_meV_per_atom": 0, "magnetic_order": "none"}, "notes_on_the_results": {"notes": ["The plasma frequency is 2.61 eV in the ab plane and 4.56 along c, with a root mean square of 3.39. On their own k-mesh, these sums have 0.84 states per eV and atom at the Fermi level.", "The resistivity times λ is 27.1 × 10⁻¹⁶ Ω m² in the ab plane and 9.13 along c, with a harmonic mean of 16.4."]}, "run_times": {"this_property": ["r²SCAN single point with band energies (9 atoms, 270 k-points, bands at 56 k-points): 27 s on 4 vCPUs (AMD EPYC).", "r²SCAN single point with band energies, 6 runs (9 atoms, 270 k-points): from 20 s (bands at 126 k-points) to 38 s (bands at 833 k-points) on 16 vCPUs (AMD EPYC), summing to 2.3 min.", "BoltzTraP2, band interpolation and Boltzmann transport, 4 runs (9 atoms, 7 bands): from 6 s (56 irreducible k-points) to 10 s (833 irreducible k-points) on 4 vCPUs (AMD EPYC), summing to 29 s.", "Together these used 41 vCPU-minutes."]}}